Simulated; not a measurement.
{"formula": "VNiAs", "space_group": "Pnma", "property": "orbital make-up of the electronic states", "method": {"name": "r²SCAN, with Löwdin's projections of the states", "program": "our DFT code", "known_error": "In our tests on 61 crystals, our DFT code and VASP agreed within 0.05 eV on a centre and 1 point on a share nine times in ten, but another choice of orbitals often changes a share by 10 to 60% of itself, and typically moves a centre by 0.1 eV, or by 0.3 for an early metal's d and 0.7 for a metal's p."}, "notes": ["Our DFT code projects the states on free atoms' orbitals, made orthogonal by Löwdin's method, and our own script averages over energy, so counts and shares are approximate.", "A shell's centre is the mean energy of the middle 80% of its filled states, over all its element's atoms, and its marks are the means around their 10% and 90% points. Its count includes its share of the bonds, so a formally empty shell has one too.", "Energies are from the Fermi level, and states are counted down to −12 eV, or −17 for V 3d, As 4s and As 4p. A shell may have gaps between its marks, so its centre is a mean and needn't be a level. Weight in a distant band can pull a mark far out, and the centre too.", "Densities of states are of both spins, and are converged to about 5%, except beside narrow peaks and in dips. Those at the Fermi level are averaged over about 0.1 eV, so beside a steep edge they take in its tail.", "The rest of the states lies in shells that aren't named, such as most elements' outer s, or in no orbital, as between the atoms. Most metals' empty p shells aren't projected on, so their neighbours' counts and shares take in part of that weight.", "The remaining notes are on the crystal's structure and ground state.", "r²SCAN can give a metal moments that are too large, or that the real one lacks, and can choose the wrong order.", "r²SCAN's large moments on V made several metals' volumes over 5% too large in our tests."], "caution": "The crystal's structure or ground state is in some doubt; see the notes after the results.", "values": {"filled_shells": {"V 3d": {"electrons_per_atom": 4.0, "centre_eV": -1.9, "lower_mark_eV": -5.3, "upper_mark_eV": -0.3}, "Ni 3d": {"electrons_per_atom": 8.9, "centre_eV": -2.45, "lower_mark_eV": -4.4, "upper_mark_eV": -1.0}, "As 4s": {"electrons_per_atom": 1.6, "centre_eV": -12.84, "lower_mark_eV": -13.7, "upper_mark_eV": -9.8}, "As 4p": {"electrons_per_atom": 3.9, "centre_eV": -5.16, "lower_mark_eV": -7.1, "upper_mark_eV": -2.4}}, "states_at_the_fermi_level_per_eV_per_atom": 0.41, "mean_states_per_eV_per_atom_in_ranges_from_the_fermi_level": {"−1.5 to 0 eV": 0.86, "−0.3 to 0 eV": 0.64, "0 to 0.3 eV": 0.41, "0 to 1.5 eV": 0.67}, "shares_at_the_fermi_level_percent": {"V 3d": 62, "Ni 3d": 26, "As 4p": 8, "As 4s": 1, "the rest": 3}, "states_at_the_fermi_level_per_eV_per_atom_of_its_element": {"V 3d": 0.76, "Ni 3d": 0.32, "As 4s": 0.011, "As 4p": 0.098}}, "structure": {"cell": {"a": 6.081, "b": 3.7, "c": 7.058}, "sites": [["V", "4c", 0.0273, 0.25, 0.1722], ["Ni", "4c", 0.1442, 0.25, 0.5642], ["As", "4c", 0.2638, 0.25, 0.8758]], "relaxed_in": "r²SCAN", "starting_structure": "a calculated one from the Materials Project"}, "ground_state": {"method": "r²SCAN", "program": "our DFT code", "energy_above_hull_meV_per_atom": 0, "magnetic_order": "antiferromagnetic"}, "notes_on_the_results": {"notes": ["Within 1.5 eV of the Fermi level the density of states, per eV and atom and averaged over about 0.1 eV, is highest (1.32) at −1.25 eV. Within 1.5 eV of the Fermi level it is lowest (0.40) at +0.15 eV.", "The remaining notes are on the crystal's structure and ground state.", "Learned potentials relaxed some other structures of this formula and put them higher, and DFT didn't calculate them, so one may still be lower.", "In its magnetic order, a distortion shifts atoms by up to 0.01 Å, which is averaged out in the structure that is given."]}, "run_times": {"this_property": ["Our DFT code, r²SCAN single point with density of states (24 atoms, 180 k-points, 1,100-point k-mesh for the density of states, spin-polarised): 2.7 min on 16 vCPUs (AMD EPYC)."]}}